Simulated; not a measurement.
{"formula": "MgAu2In", "space_group": "Pmmn", "property": "optical response and colour of a metal", "method": {"name": "r²SCAN", "program": "dft", "known_error": "In our tests on 21 metals, its reflectance near 633 nm missed the measured one by 4 percentage points in the median, but by 19 to 28 in copper, TiN and AuAl₂, and in an earlier test by 38 in VN."}, "notes": ["The spectrum is that of independent particles, without local fields or spin–orbit coupling. The free electrons' damping isn't calculated, but taken as 0.1 eV. The transitions between bands are smeared by 0.1 eV, and their lifetimes, which would smooth peaks and dips, are left out.", "A reflectance is a flat surface's at normal incidence, and the colour is that of its mirror reflection in daylight. They and ε are means over polarisations. The film is free-standing and has that mean ε, and the sunlight is AM1.5G. The sphere is far smaller than the wavelength, and a value for a range is a mean over photon energy.", "r²SCAN puts the filled d bands of Au too high, so any transitions from them begin too low, in a true metal by some tenths of an eV.", "The lowest plasmon is taken as the first energy at which ε₁ rises through zero with an ε₂ under 2, or under 5 if that zero is sharp. The strongest peak of energy loss can lie far higher. Over 8 eV ε₁ often grazes zero, so the plasmon can be many eV wide, and another zero could have counted. Its energy hasn't been tested against measurement."], "caution": "The crystal's structure or ground state is in some doubt; see the notes after the results.", "values": {"unscreened_plasma_energy_of_free_electrons_eV": 7.33, "least_unscreened_plasma_energy_over_polarisations_eV": 7.03, "polarisation_of_plasmon_and_onset": "none, as they are those of the mean ε", "lowest_plasmon_eV": 11.05, "interband_onset_eV": null, "reflectance_percent": {"450 nm": 79, "550 nm": 80, "633 nm": 78, "650 nm": 78}, "permittivity_at_633_nm": {"ε1": -26, "ε2": 25}, "interband_ε2": {"0.5 eV": 71, "0.75 eV": 53, "1 eV": 36, "1.25 eV": 27, "1.5 eV": 35, "2 eV": 23, "3 eV": 6.3, "5 eV": 3.2}, "plasmonic_quality_−ε1/ε2_at_633_nm": 1.0, "colour_CIELAB": {"L*": 92, "a*": -1, "b*": 1, "C*": 1}, "sunlight_absorbed_by_an_opaque_piece_percent": 20, "daylight_through_a_10_nm_film_percent": 17, "width_of_hyperbolic_range_eV": 0.0, "absorption_of_a_small_sphere_in_water_um2_per_um3": {"400 to 700 nm": 9.8, "700 to 1350 nm": 2.8}, "mean_interband_ε2_from_800_to_2500_nm": 41}, "structure": {"origin_choice": 2, "cell": {"a": 4.753, "b": 6.281, "c": 4.985}, "sites": [["Mg", "2a", 0.25, 0.25, 0.2157], ["Au", "4e", 0.25, -0.0004, 0.6982], ["In", "2b", 0.25, 0.75, 0.1997]], "relaxed_in": "r²SCAN", "starting_structure": "a calculated one from the Alexandria database"}, "ground_state": {"method": "r²SCAN", "program": "dft", "energy_above_hull_meV_per_atom": 39, "magnetic_order": "none"}, "notes_on_the_results": {"notes": ["The free electrons' plasma energy is 7.33 eV (7.6 along a, 7.0 along b and 7.3 along c). With the transitions between bands, the lowest plasmon lies at 11.05 eV, where the mean ε₁ rises through zero and ε₂, with the free electrons' part, is 1.6.", "The mean ε₂ of the transitions between bands is already over 1 at 0.3 eV, the lowest energy that is looked at, so no onset is given. A clear window, in which it stays under 1 just above the plasmon, is looked for only where the plasmon lies under 5 eV.", "The absorption of a small sphere of it in water has no strong, clear peak between 0.5 and 5 eV, but rises to 145 μm² per μm³ by 5 eV. The sphere's plasmon needs ε₁ near −3.5 and a small ε₂.", "The remaining notes are on the crystal's structure and ground state.", "Another structure of this formula, one built by analogy with a form of MgAu₂Ga, in space group P6_3/mmc, lies 9 meV per atom below the crystal."]}, "run_times": {"this_property": ["r²SCAN single point with independent-particle optics (8 atoms, 420 k-points, 210-point k-mesh for the optics, 108 bands, k·p interpolation between the k-points): 1.7 min on 4 vCPUs (Intel Xeon)."]}}